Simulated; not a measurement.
{"formula": "TlCe(CO3)2", "space_group": "C2/c", "property": "magnetic ground state among collinear orders", "method": {"name": "r²SCAN+U (U = 1 eV on Ce)", "program": "dft", "known_error": "On oxides and halides of Ce and uranium we have tested it on only two measured magnets, which are too few to give its error."}, "notes": ["The moments are spins alone, and a site's is that within a sphere whose radius is about 0.4 of its atom's shortest bond.", "The values with spin–orbit coupling rest on a further run, with no atom moved and the spins started along c. All the others leave it out. A small change in Ce's spin doesn't show that the coupling matters little.", "The electrons with a U may settle in several states, and this is the lowest that a search found in this cell. The moment on Ce is the spin alone, without the orbital moment, which opposes the spin and is usually larger.", "In our tests on UO₂, CeO₂ and CeF₃, the gap in r²SCAN+U was about 1 to 3 eV too narrow (against the measured gaps in Chen and Kaltsoyannis, J. Phys. Chem. C 126, 11426, 2022; Lukens et al., Chemical Science, 2023; and Itoh et al., Journal of Luminescence, 2009)."], "caution": "Some of these results are doubtful; see the notes after them.", "structure": {"cell": {"a": 8.986, "b": 9.786, "c": 7.208, "beta": 111.88}, "sites": [["Tl", "4e", 0, 0.1174, 0.25], ["Ce", "4e", 0, 0.6068, 0.25], ["C", "8f", 0.2314, 0.3835, 0.2609], ["O", "8f", 0.0915, 0.3851, 0.1153], ["O", "8f", 0.1716, 0.2146, 0.7192], ["O", "8f", 0.2356, 0.0158, 0.6161]], "relaxed_in": "r²SCAN+U (U = 1 eV on Ce)", "starting_structure": "a calculated one from the Alexandria database"}, "values": {"magnetic_order": "ferromagnetic", "kind_of_order_is_decided_in_this_method": false, "net_moment_μB_per_formula_unit": 1.0, "magnetisation_T": 0.079, "site_moments_μB": {"Ce": 0.95}, "with_spin_orbit": {"sizes_of_spin_moments_μB": {"Ce": 0.94}, "net_spin_moment_μB_per_formula_unit": 0.99}, "without_it_on_the_same_k_points": {"sizes_of_spin_moments_μB": {"Ce": 0.95}, "net_spin_moment_μB_per_formula_unit": 1.0}, "list_of_orders": [{"order": "spins opposed in half of the Ce–Ce pairs at 4.17 Å, half at 5.38 Å and none at 6.64 Å", "energy_meV_per_magnetic_atom": -0.1}, {"order": "spins opposed in all of the Ce–Ce pairs at 4.17 Å, none at 5.38 Å and all at 6.64 Å", "energy_meV_per_magnetic_atom": -0.1}, {"order": "spins opposed in half of the Ce–Ce pairs at 4.17 Å, half at 5.38 Å and all at 6.64 Å", "energy_meV_per_magnetic_atom": -0.1}, {"order": "spins opposed in half of the Ce–Ce pairs at 4.17 Å, none at 5.38 Å and half at 6.64 Å", "energy_meV_per_magnetic_atom": 0.0}, {"order": "parallel spins", "energy_meV_per_magnetic_atom": 0}]}, "ground_state": {"method": "r²SCAN+U", "program": "dft", "energy_above_hull_meV_per_atom": 0}, "notes_on_the_results": {"notes": ["By their coarse meshes of k-points, the list's energies can be several meV off.", "The lowest orders that were compared lie within 1 meV per magnetic atom of each other, so in this method the crystal would order only below about 10 K, if at all, unless other pairs of spins couple more strongly.", "The magnetic order is undecided, since the lowest states are too close to rank with confidence. One of them has opposed spins and no net moment, and the values are for another.", "This is the lowest state found from 11 collinear starts. The list's distances and energies, per Ce, are from rougher runs with fewer k-points, on the structure relaxed from parallel spins. The differences below zero are too small for those runs to tell, and the lowest had no final run. The list leaves out further states, from 0.0 up."]}}